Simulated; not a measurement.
{"formula": "NdPt2", "space_group": "Fd-3m", "property": "relaxed structure and ground state", "method": {"name": "r²SCAN+rVV10", "program": "our DFT code", "spin_orbit_shift_from": {"band gap": "r²SCAN+SOC in VASP", "formation energy": "r²SCAN+SOC in VASP"}, "in_general": "The crystal is relaxed with density functional theory in our DFT code, a plane-wave PAW code, using r²SCAN+rVV10, with spin. That is r²SCAN, a meta-GGA functional, with the nonlocal rVV10 term for dispersion forces. DFT starts from a learned potential's guess (PET-MAD or PET-OMat) where that lies near the starting structure, and from the starting structure too where the guess goes far. A few collinear magnetic orders are tried wherever a moment survives, and the relaxation keeps the starting symmetry unless such an order lowers it. All this is at 0 K, for perfectly ordered crystals, without zero-point energy, spin–orbit coupling or a Hubbard U.", "caveats": ["Holding 4f in the core leaves false steps in formation energy. Beyond La's own error against measurement, our sesquioxides in plain r²SCAN are bound too weakly by 0.4 eV for each Pr, 0.25 for Nd and 0.1 for Sm, and too strongly by up to 0.1 for Tb to Er and 0.2 for Tm.", "The steps are smaller in alloys. The energy above competing phases mostly cancels these steps. A frozen 4f shell overstates the lanthanides' contraction. In our r²SCAN tests against measured cells, insulators' volumes were typically 2% too large with Pr or Nd and 1 to 2% too small with Dy to Tm, against 0.5% too large with Y, La or Lu.", "Our PAW files hold the 4f electrons of Nd in the core, as those of a trivalent ion, so its 4f moments and levels are left out unless a method treats that shell by name."]}, "notes": ["Nd is calculated as trivalent, with its 4f electrons held in the core, so their moment and levels are left out. Its PAW file is pslibrary's, regenerated by Quantum ESPRESSO 7.5's atomic code with an added f projector that was set by agreement with VASP.", "Holding 4f in the core leaves false steps in formation energy. Beyond La's own error against measurement, our sesquioxides in plain r²SCAN are bound too weakly by 0.4 eV for each Pr, 0.25 for Nd and 0.1 for Sm, and too strongly by up to 0.1 for Tb to Er and 0.2 for Tm. Gd's and Lu's, with 4f in the valence, are 0.15 and 0.2 too weak on that scale. The steps are smaller in alloys. The energy above competing phases mostly cancels these steps. A frozen 4f shell overstates the lanthanides' contraction. In our r²SCAN tests against measured cells, insulators' volumes were typically 2% too large with Pr or Nd and 1 to 2% too small with Dy to Tm, against 0.5% too large with Y, La or Lu."], "structure": {"origin_choice": 2, "cell": {"a": 7.723}, "sites": [["Nd", "8a", 0.125, 0.125, 0.125], ["Pt", "16d", 0.5, 0.5, 0.5]], "relaxed_in": "r²SCAN+rVV10", "starting_structure": "a measured one from the Crystallography Open Database", "before_relaxation": {"space_group": "Fd-3m", "origin_choice": 2, "cell": {"a": 7.694}, "sites": [["Nd", "8a", 0.125, 0.125, 0.125], ["Pt", "16d", 0.5, 0.5, 0.5]]}}, "values": {"volume_Å3_per_atom": 19.2, "density_g_per_cm3": 15.41, "formation_energy_eV_per_atom": -1.134, "band_gap_eV": 0.0, "formation_energy_with_spin_orbit_eV_per_atom": -1.106, "band_gap_with_spin_orbit_eV": 0.0, "magnetic_order_without_4f_moments": "none"}, "measured": ["Measured at an unlisted temperature: a = 7.694 Å (Compton and Matthias, Acta Crystallographica 12, 651, 1959; COD 2310887). The relaxed volume is 1.1% larger."], "notes_on_the_results": {"notes": ["Relaxed NdPt₂: space group Fd-3m, 6 atoms in the primitive cell, 19.20 Å³ per atom, 15.41 g/cm³", "Neighbours: Nd has 12 Pt at 3.20 Å and 4 Nd at 3.34 Å. Pt has 6 Pt at 2.73 Å and 6 Nd at 3.20 Å [icosahedron].", "Formation energy: −1.134 eV per atom, from double hcp Nd (space group P6_3/mmc) and fcc Pt (space group Fm-3m).", "Magnetism: no moments. No lower state came from starting with parallel spins. Nd's 4f moment is left out, since its 4f electrons are held in the core.", "Band gap (r²SCAN+rVV10): none, so it is a metal. Its electrons could fill whole bands, but these overlap the next by at least 0.71 eV. The density of states at the Fermi level, averaged over about 0.1 eV, is 0.28 per eV per atom.", "In VASP's r²SCAN it is a metal with spin–orbit coupling and without it. The coupling lowers the density of states at the Fermi level by 0.01 per eV per atom, which would take the value in our DFT code's r²SCAN+rVV10 to 0.27.", "In VASP's r²SCAN the coupling raises the formation energy by 0.028 eV per atom, which would take the value in our DFT code's r²SCAN+rVV10 to −1.106."]}, "run_times": {"this_calculation": ["The learned potential PET-OMat, first guess at the structure, which DFT may not use (6 atoms): 8 s on 4 vCPUs (Intel Xeon).", "Our DFT code, r²SCAN+rVV10 single point, 5 runs (6 atoms): from 4 s (7×7×7 k-mesh, light settings) to 7 s (9×9×9 k-mesh) on 4 vCPUs (AMD EPYC), summing to 28 s.", "Our DFT code, r²SCAN+rVV10 relaxation (6 atoms, 7×7×7 k-mesh, 5 steps): 7 s on 4 vCPUs (AMD EPYC).", "Our DFT code, r²SCAN+rVV10 single point with band energies (6 atoms, 7×7×7 k-mesh, bands at 72 k-points): 8 s on 4 vCPUs (AMD EPYC)."]}}